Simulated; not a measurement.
{"material": "amorphous Si₈₁H₁₉ at 2.066 g/cm³", "family": "covalent amorphous films", "design": {"base": "Si", "second": "H", "second_percent": 19, "third": null, "third_percent": 0, "fourth": null, "fourth_percent": 0, "packing": 92}, "nominal_atomic_percent": {"H": 19.0, "Si": 81.0}, "method": "One cell of this glass, which learned potentials quenched from the melt and DFT then relaxed. One cell's values scatter about the glass's. Springs hindered gas molecules from forming while it was hot, and where there is Si they also hinder any O from bonding to C or H. The density is an input. So fast a quench leaves far more dangling bonds than a real film has, and the composition may really crystallise or unmix. VASP then calculated the cells in r²SCAN+rVV10 at one k-point, without spin. A cell counts as relaxed if no force is over 0.15 eV/Å. A learned potential proposes how the ions follow a strain or a field, and directions in which it slides are pinned. That can leave one cell's modulus a fifth too high. The moduli are Voigt's averages, an upper bound. Neighbours are counted within 0.4 Å of the sum of their covalent radii but not across four-membered rings, and their means are over the atoms other than hydrogen. The mean bond length averages each kind of bond's median, and leaves out bonds to hydrogen. The formation energy is from the elements' crystals and molecules, whose runs had their own cutoff and k-meshes, with no correction. The electrons' responses are plain r²SCAN's. The spectrum is of independent electrons on a finer mesh, with the empty bands raised by HSE06's shift. The index is at 633 nm, from ε∞ in a finite field, with that spectrum's dispersion. A defect's absorption can pull a cell's index below √ε∞.", "check_against_measurements": {"summary": "Against measurements on deposited films, at their measured densities, this method's mean error, and its root-mean-square error in a change, were: Young's modulus 15% high and 31% (9 cases, and 4 with no value); index 31% high and 76% (10 cases, and 7 with no value); dielectric constant κ 4% low and 23% (13 cases, and 1 with no value). Over amorphous materials of all sorts, they were 1% high and 2% for 50 bond lengths, and 1% high and 13% for 53 coordination numbers. The index did no better than predicting no change. No formation energy or thermal conductivity was compared.", "properties": {"Young's modulus": {"bar": "missed, with an error in a change of 31%, against a bar of 22% and 143% for predicting no change", "least_change_taken_as_resolved": "37%"}, "dielectric constant κ": {"bar": "missed, with an error in a change of 23%, against a bar of 15% and 40% for predicting no change", "least_change_taken_as_resolved": "27%"}, "mean bond length": {"bar": "missed, with an error in a change of 2.7% among films, against a bar of 2% and 22% for predicting no change", "least_change_taken_as_resolved": "4%"}, "mean coordination number": {"bar": "missed, with an error in a change of 13% (15% among films), against a bar of 10% and 69% for predicting no change", "least_change_taken_as_resolved": "17%"}}, "failed": {"refractive index": "an error in a change of 76%, against a bar of 3.5% and 18% for predicting no change"}}, "atoms_in_the_cell": {"H": 22, "Si": 93}, "density_g_per_cm3": 2.066, "youngs_modulus_gpa": 86.131, "mean_coordination": 4.0, "mean_bond_length_angstrom": 2.346, "formation_energy_ev_per_atom": 0.239, "pressure_gpa": 0.759, "static_dielectric_constant": 11.761, "refractive_index": 3.901, "bulk_modulus_gpa": 55.41, "shear_modulus_gpa": 34.704, "electronic_dielectric_constant": 11.01, "hse06_gap_between_levels_at_gamma_ev": 1.467, "failures": [], "structure_from_the_learned_potential": {"cubic_cell_side_angstrom": 12.841, "positions_angstrom": {"H": [[3.481, 12.121, 1.195], [7.076, 9.57, 5.83], [7.202, 4.765, 5.802], [5.641, 7.072, 6.929], [4.005, 5.895, 0.712], [4.968, 9.715, 7.061], [7.03, 10.422, 0.585], [6.103, 2.673, 4.803], [2.736, 11.857, 3.289], [8.022, 8.464, 4.022], [5.587, 1.75, 7.102], [4.522, 3.674, 5.633], [8.56, 10.886, 7.144], [2.773, 2.387, 6.969], [4.331, 9.845, 1.985], [6.918, 12.086, 4.399], [9.313, 8.803, 6.183], [7.402, 7.095, 5.53], [3.659, 0.841, 6.089], [7.898, 2.422, 5.726], [4.65, 11.742, 6.992], [4.411, 9.337, 4.642]], "Si": [[9.783, 5.506, 4.307], [0.431, 8.046, 12.022], [1.753, 10.819, 3.728], [6.897, 6.289, 1.11], [11.939, 1.181, 12.353], [0.004, 0.819, 7.755], [5.45, 9.609, 8.464], [3.661, 2.993, 2.633], [6.641, 2.241, 0.016], [10.218, 4.603, 6.439], [5.935, 2.96, 3.359], [11.297, 10.452, 8.191], [6.493, 5.491, 10.554], [3.565, 12.724, 7.214], [4.261, 6.523, 6.884], [8.281, 6.352, 9.373], [3.801, 4.909, 8.457], [9.356, 2.826, 9.297], [3.401, 0.061, 12.768], [1.757, 9.701, 0.055], [0.722, 6.611, 6.027], [4.168, 2.291, 0.342], [4.732, 7.11, 10.957], [10.316, 6.453, 0.075], [10.151, 7.052, 10.574], [3.801, 0.708, 9.388], [7.364, 0.473, 9.243], [7.508, 5.812, 4.793], [8.033, 9.773, 10.474], [1.125, 6.867, 10.147], [0.598, 4.244, 0.367], [4.326, 11.682, 10.852], [7.468, 1.586, 2.204], [11.526, 3.765, 9.668], [1.231, 0.375, 11.842], [10.261, 9.326, 9.944], [1.559, 4.536, 5.361], [11.479, 1.127, 1.739], [0.373, 10.092, 1.975], [11.59, 6.332, 7.25], [11.896, 6.041, 9.478], [2.035, 8.573, 8.876], [0.713, 10.411, 8.892], [7.348, 4.474, 12.492], [0.841, 11.057, 11.153], [10.234, 0.039, 11.282], [7.381, 8.376, 8.709], [3.75, 5.386, 3.022], [6.003, 4.109, 8.733], [9.86, 10.986, 3.802], [8.327, 4.481, 8.005], [12.588, 6.455, 0.661], [0.563, 2.735, 8.835], [2.625, 3.652, 11.932], [3.032, 5.56, 10.568], [8.693, 7.817, 1.108], [2.121, 3.644, 7.414], [11.664, 3.419, 11.917], [10.959, 7.451, 3.873], [8.196, 9.751, 12.775], [1.453, 11.902, 7.331], [10.888, 2.544, 5.299], [3.526, 8.779, 1.32], [0.009, 1.257, 5.397], [0.348, 11.763, 5.295], [3.842, 4.947, 5.274], [9.202, 8.802, 3.186], [5.675, 1.845, 8.595], [11.312, 10.488, 5.79], [3.904, 9.262, 10.12], [9.542, 2.527, 1.771], [10.155, 11.068, 0.036], [2.054, 1.954, 10.383], [8.31, 1.497, 11.087], [2.952, 9.017, 4.677], [2.449, 7.447, 2.996], [2.488, 7.952, 6.7], [10.751, 3.681, 3.303], [8.168, 9.486, 6.831], [11.732, 9.849, 11.66], [4.839, 7.106, 0.383], [8.924, 1.34, 5.65], [11.803, 8.17, 5.835], [12.808, 3.043, 2.332], [0.078, 7.739, 2.557], [11.308, 11.597, 2.053], [1.531, 2.634, 3.991], [9.187, 0.866, 7.928], [9.65, 4.178, 0.046], [6.429, 11.32, 9.792], [10.956, 12.628, 8.912], [6.099, 5.327, 3.045], [8.178, 12.723, 3.905]]}}, "structure_relaxed_by_dft": {"cubic_cell_side_angstrom": 12.841, "positions_angstrom": {"H": [[3.5, 12.089, 1.228], [7.083, 9.554, 5.815], [7.187, 4.784, 5.826], [5.649, 7.061, 6.923], [4.014, 5.898, 0.707], [4.972, 9.708, 7.044], [7.023, 10.395, 0.564], [6.087, 2.643, 4.843], [2.729, 11.872, 3.289], [7.978, 8.458, 4.013], [5.554, 1.791, 7.121], [4.485, 3.679, 5.62], [8.55, 10.892, 7.143], [2.752, 2.377, 6.996], [4.35, 9.852, 2.028], [6.902, 12.098, 4.424], [9.332, 8.803, 6.151], [7.422, 7.124, 5.55], [3.64, 0.866, 6.086], [7.914, 2.488, 5.724], [4.667, 11.759, 6.968], [4.417, 9.33, 4.624]], "Si": [[9.776, 5.531, 4.314], [0.453, 8.015, 12.037], [1.754, 10.821, 3.717], [6.923, 6.271, 1.116], [11.943, 1.171, 12.338], [0.008, 0.821, 7.768], [5.47, 9.583, 8.44], [3.667, 3.001, 2.645], [6.641, 2.216, 0.024], [10.227, 4.608, 6.439], [5.94, 2.958, 3.401], [11.307, 10.456, 8.174], [6.483, 5.528, 10.553], [3.569, 12.73, 7.204], [4.264, 6.52, 6.871], [8.298, 6.342, 9.382], [3.795, 4.908, 8.449], [9.338, 2.816, 9.293], [3.401, 0.028, 12.802], [1.771, 9.687, 0.06], [0.711, 6.627, 6.069], [4.182, 2.261, 0.347], [4.715, 7.137, 10.986], [10.316, 6.437, 0.086], [10.163, 7.061, 10.591], [3.794, 0.69, 9.397], [7.355, 0.469, 9.209], [7.495, 5.835, 4.813], [8.061, 9.794, 10.446], [1.13, 6.842, 10.153], [0.611, 4.227, 0.359], [4.337, 11.659, 10.866], [7.472, 1.61, 2.224], [11.514, 3.756, 9.652], [1.24, 0.357, 11.865], [10.284, 9.344, 9.943], [1.535, 4.545, 5.404], [11.48, 1.125, 1.729], [0.368, 10.091, 1.965], [11.564, 6.363, 7.272], [11.896, 6.029, 9.49], [2.023, 8.551, 8.881], [0.719, 10.402, 8.892], [7.343, 4.471, 12.47], [0.856, 11.048, 11.154], [10.241, 0.029, 11.252], [7.408, 8.365, 8.707], [3.764, 5.394, 3.007], [5.997, 4.119, 8.755], [9.848, 10.993, 3.787], [8.324, 4.483, 8.004], [12.59, 6.43, 0.673], [0.566, 2.725, 8.87], [2.656, 3.643, 11.94], [3.042, 5.556, 10.563], [8.707, 7.811, 1.115], [2.101, 3.64, 7.445], [11.669, 3.409, 11.9], [10.949, 7.475, 3.873], [8.196, 9.725, 12.754], [1.463, 11.897, 7.337], [10.898, 2.558, 5.261], [3.545, 8.795, 1.346], [0.001, 1.259, 5.416], [0.363, 11.763, 5.297], [3.804, 4.953, 5.254], [9.172, 8.802, 3.198], [5.66, 1.857, 8.618], [11.319, 10.499, 5.766], [3.906, 9.263, 10.092], [9.541, 2.535, 1.75], [10.162, 11.042, 12.84], [2.057, 1.94, 10.409], [8.304, 1.48, 11.072], [2.952, 9.023, 4.683], [2.433, 7.448, 2.999], [2.506, 7.962, 6.708], [10.726, 3.711, 3.275], [8.184, 9.481, 6.814], [11.758, 9.821, 11.653], [4.861, 7.116, 0.415], [8.919, 1.385, 5.621], [11.817, 8.183, 5.837], [12.789, 3.05, 2.33], [0.062, 7.747, 2.547], [11.299, 11.592, 2.028], [1.51, 2.661, 4.01], [9.176, 0.871, 7.891], [9.647, 4.161, 0.009], [6.432, 11.307, 9.751], [10.938, 12.634, 8.88], [6.103, 5.323, 3.052], [8.156, 12.732, 3.908]]}}, "run_times": ["melt and quenches on learned NEPs in LAMMPS, and an anneal on PET-MAD-S 1.6, 6 runs (115 to 116 atoms): 2,136 to 4,852 s each on 4 vCPUs (AMD EPYC, Intel Xeon).", "r²SCAN+rVV10 relaxation in VASP, 6 runs (115 to 116 atoms): 225 to 1,155 s each on 16 vCPUs (AMD EPYC, Intel Xeon).", "r²SCAN response to a field in VASP, with no result: 8,788 s on 16 vCPUs (AMD EPYC).", "r²SCAN+rVV10 elastic constants in VASP, 6 runs (115 to 116 atoms): 396 to 1,229 s each on 16 vCPUs (AMD EPYC, Intel Xeon).", "HSE06 levels in VASP, 4 runs (115 to 116 atoms): 62 to 113 s each on 16 vCPUs (AMD EPYC, Intel Xeon).", "r²SCAN optical spectrum in VASP, 4 runs (115 to 116 atoms): 202 to 473 s each on 16 vCPUs (AMD EPYC, Intel Xeon).", "r²SCAN response to a field in VASP, 3 runs (115 to 116 atoms): 523 to 1,425 s each on 16 vCPUs (AMD EPYC, Intel Xeon).", "r²SCAN+rVV10 force constants in VASP, 3 runs (115 to 116 atoms): 369 to 799 s each on 16 vCPUs (AMD EPYC, Intel Xeon)."]}